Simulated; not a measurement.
{"formula": "Ba3P4O13", "space_group": "P-1", "property": "lattice thermal conductivity", "of": {"temperature_K": 300}, "method": {"name": "the phonons' Boltzmann equation with three-phonon, four-phonon and isotope scattering, and wave-like tunnelling between branches, on forces from r²SCAN", "program": "The DFT code, and phono3py 4.13, with our own scripts for the force constants, the four-phonon rates and the isotopes' scattering", "known_error": "In our test of r²SCAN near 300 K on 44 crystals that are bonded in three dimensions, it lay typically 13% above single crystals' measured values and 50% above polycrystals', and one in ten was off by a factor of 2. Our first tests had four-phonon rates from the quartic constants alone. With this record's method, on r²SCAN's or r²SCAN+rVV10's forces from the DFT code, 68 crystals' conductivities near 300 K lay a median of 12% above their measured values, and missed them by a factor of 1.3 on average. Most of those have no molecular ion."}, "notes": ["The conductivity is a mean over directions, for the perfect lattice as it is at 0 K, whether or not that survives to this temperature.", "The force constants were fitted to the forces in 142 randomly displaced supercells, with Born charges found by perturbation theory with r²SCAN.", "The strongest bonds set the cubic forces' share, which says little of a loosely held atom.", "The carriers' medians are weighted by the heat that each mode carries, and that of the free path needn't be the product of the other two. These medians follow whichever modes still carry the heat, so more scattering can raise them.", "Branches are counted from the lowest at each wavevector.", "The phonons' mesh has 125 wavevectors, and a listed mode's share of the heat is that of all its equivalent wavevectors together. The modes nearest Γ also stand for the longer waves that the mesh misses, so their shares, and those of the lowest frequencies, depend on the mesh. The four-phonon rates are sampled at random, so the lifetime and share of a mode that is scattered mostly that way can be far off.", "Tunnelling between branches is in the conductivity, and is left out of the shares of the heat and of the medians.", "An element's sites are numbered in the order in which the structure lists them.", "Wavevectors q are in the reciprocal axes of the conventional cell.", "The remaining notes are on the crystal's structure and ground state.", "The gap in r²SCAN is typically 20 to 30% too narrow, by our tests."], "values": {"conductivity_W_per_m_K": 0.81, "conductivity_by_axis_W_per_m_K": {"a": 0.73, "b": 0.89, "c": 0.84}, "principal_conductivities_W_per_m_K": [0.71, 0.79, 0.93], "isotopically_pure_conductivity_W_per_m_K": 0.81, "conductivity_in_100_nm_grains_W_per_m_K": 0.75, "conductivity_by_axis_within_one_100_nm_grain_W_per_m_K": {"a": 0.69, "b": 0.85, "c": 0.77}, "frequency_below_which_heat_is_carried_in_100_nm_grains_cm-1": {"50%": 48, "90%": 475}, "percent_of_heat_by_the_lowest_three_branches_in_100_nm_grains": 46, "lattice_thermal_diffusivity_mm2_per_s": 0.44, "isochoric_heat_capacity_MJ_per_m3_K": 1.84, "heat_carriers": {"median_free_path_nm": 3.8, "median_speed_km_per_s": 1.9, "median_lifetime_ps": 2.3, "percent_of_heat_capacity_that_carries_half_the_heat": 1.1}, "frequency_below_which_heat_is_carried_cm-1": {"50%": 45, "90%": 372}, "percent_of_heat_by_frequency_cm-1": {"0 to 100": 77, "100 to 200": 9, "200 to 300": 3, "300 to 400": 2, "400 to 500": 2, "500 to 600": 5, "over 600": 4}, "percent_of_heat_by_branch": {"1": 24, "2": 17, "3": 9, "4": 6, "5": 3, "6": 2, "7 to 120": 38}, "modes_that_carry_the_most_heat": [{"branch": 1, "at": "q = (0, 0, 1/5)", "equivalent_wavevectors": 2, "frequency_cm-1": 13, "speed_km_per_s": 2.1, "lifetime_ps": 34, "percent_of_heat": 4.8}, {"branch": 2, "at": "q = (0, 1/5, −1/5)", "equivalent_wavevectors": 2, "frequency_cm-1": 25, "speed_km_per_s": 3.5, "lifetime_ps": 8.6, "percent_of_heat": 4.1}, {"branch": 1, "at": "q = (0, 1/5, 0)", "equivalent_wavevectors": 2, "frequency_cm-1": 15, "speed_km_per_s": 2.6, "lifetime_ps": 14, "percent_of_heat": 3.7}, {"branch": 2, "at": "q = (0, 0, 1/5)", "equivalent_wavevectors": 2, "frequency_cm-1": 17, "speed_km_per_s": 2.6, "lifetime_ps": 14, "percent_of_heat": 3.0}, {"branch": 3, "at": "q = (0, 0, 1/5)", "equivalent_wavevectors": 2, "frequency_cm-1": 31, "speed_km_per_s": 4.2, "lifetime_ps": 5.2, "percent_of_heat": 3.0}, {"branch": 1, "at": "q = (0, 1/5, −1/5)", "equivalent_wavevectors": 2, "frequency_cm-1": 22, "speed_km_per_s": 2.5, "lifetime_ps": 12, "percent_of_heat": 2.8}, {"branch": 4, "at": "q = (0, 1/5, 0)", "equivalent_wavevectors": 2, "frequency_cm-1": 41, "speed_km_per_s": 4.3, "lifetime_ps": 2.9, "percent_of_heat": 2.0}, {"branch": 1, "at": "q = (1/5, 0, −1/5)", "equivalent_wavevectors": 2, "frequency_cm-1": 23, "speed_km_per_s": 2.7, "lifetime_ps": 6.3, "percent_of_heat": 2.0}], "heat_capacity_weighted_anharmonic_linewidth_percent_of_frequency": 3.8, "cubic_forces_at_classical_thermal_displacements_percent_of_harmonic": 14, "four_phonon_percent_of_heat_carrying_phonons_scattering": 15, "tunnelling_percent_of_conductivity": 38}, "structure": {"cell": {"a": 7.592, "b": 8.655, "c": 10.611, "alpha": 108.08, "beta": 104.58, "gamma": 102.47}, "sites": [["Ba", "1a", 0, 0, 0], ["Ba", "1f", 0.5, 0, 0.5], ["Ba", "2i", 0.1327, 0.221, 0.7287], ["Ba", "2i", 0.3492, 0.7695, 0.7707], ["P", "2i", 0.1626, 0.5413, 0.366], ["P", "2i", 0.1741, 0.2047, 0.3641], ["P", "2i", 0.3418, 0.8191, 0.1453], ["P", "2i", 0.3481, 0.4802, 0.1355], ["O", "2i", 0.0314, 0.8847, 0.7408], ["O", "2i", 0.0383, 0.5155, 0.7338], ["O", "2i", 0.1925, 0.4091, 0.439], ["O", "2i", 0.2021, 0.8363, 0.224], ["O", "2i", 0.2051, 0.1439, 0.4851], ["O", "2i", 0.2153, 0.3074, 0.0318], ["O", "2i", 0.2303, 0.715, 0.483], ["O", "2i", 0.3011, 0.6136, 0.0688], ["O", "2i", 0.3112, 0.5418, 0.283], ["O", "2i", 0.3114, 0.8841, 0.0267], ["O", "2i", 0.3245, 0.2027, 0.2947], ["O", "2i", 0.4421, 0.4983, 0.8221], ["O", "2i", 0.4489, 0.1035, 0.7558]], "relaxed_in": "r²SCAN", "starting_structure": "a measured one from the Crystallography Open Database"}, "ground_state": {"method": "r²SCAN", "program": "dft", "energy_above_hull_meV_per_atom": 1, "magnetic_order": "none"}, "notes_on_the_results": {"notes": ["The isotopes' scattering is by Tamura's formula, with each atom's density of modes from our own sum over 8,333 wavevectors, in place of phono3py's widths.", "The four-phonon rates are our own sum of the golden rule. Beside the quartic constants, their amplitude has the cubic ones in second order, which cancel much of the quartic term where stiff bonds swing.", "Resonances, which the three-phonon rates already count, are subtracted from the four-phonon ones, and a rate that then falls below zero is set to zero.", "The direction of the lowest principal value lies 18° from the normal to b and c.", "The conductivity would be 13% higher without four-phonon scattering, and unchanged in the relaxation-time approximation.", "Our own correction for the longest sound waves, which phono3py's mesh samples poorly, gives 10% of the conductivity.", "The grains' walls are taken to scatter every phonon. The conductivity in grains includes 0.31 W/(m K) of tunnelling, which was calculated again with the walls' scattering added to the modes' widths. The values by axis within one grain include tunnelling.", "Tunnelling isn't calculated again for the mean values without four-phonon scattering and with one isotope of each element, but is held at 0.31 W/(m K).", "By the fitted force constants, the lowest optical mode at Γ is 31 cm⁻¹, with 52% of its kinetic energy on Ba (26% on Ba1 and 18% on Ba2) and 44% on O (13% on O11); and the lowest mode of the waves that double the cell, at q = (0, 0, 1/2), is 28 cm⁻¹, moving the atoms mostly along b, with 69% of its kinetic energy on Ba (30% on Ba2 and 23% on Ba3), 20% on O and 10% on P. Under 40 cm⁻¹ the fit can be off by tens of cm⁻¹, and can hide a weak instability. A mode can be low because its atoms are heavy, so these shares needn't show which atom is held most loosely.", "A separate calculation of its harmonic spectrum, by frozen waves, found no imaginary mode at its own wavevectors."]}, "run_times": {"this_property": ["Drawing of randomly displaced supercells: 11 s on 4 vCPUs (Intel Xeon).", "r²SCAN single point, 146 runs: from 10 s (200 atoms, 1 k-point) to 87 s (200 atoms, 4 k-points) on 16 vCPUs, summing to 61 min.", "r²SCAN DFPT permittivity and Born charges with their ground state (40 atoms, 18 k-points, further k-points of its own for the field's response): 61 s on 16 vCPUs (AMD EPYC).", "phono3py and our own script, phonon Boltzmann transport with three-phonon scattering and randomly sampled four-phonon processes, after a fit of force constants to given forces (40 atoms, 125 three-phonon q-points): 37 min on 32 vCPUs (AMD EPYC).", "Together these used 37 vCPU-hours."]}}